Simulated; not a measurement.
{"formula": "V3Fe5", "space_group": "Cmmm", "property": "Bader charges", "method": {"name": "r²SCAN, with Bader's analysis of the density", "program": "our DFT code", "known_error": "In our tests on over 100 crystals, our DFT code's and VASP's mean charges of an element differed by 0.01 e in the median, and by about 0.3 e at most, in perchlorates, where our DFT code's match a calculation with all the electrons."}, "notes": ["Sites are numbered by element in the order of the structure's list, and are given only where an element's atoms differ by 0.05 e or more.", "A Bader charge is not an oxidation state: in a salt it's usually smaller, and in an alloy it also counts how the atoms share the space.", "Our own script averages the atoms' charges, and gives any maximum of the density on a bond between two like atoms of a non-metal or metalloid to those atoms.", "Electrons between the atoms, as in an electride, count as an atom's unless the density has a maximum there.", "The remaining notes are on the crystal's structure and ground state.", "r²SCAN puts the magnetic metals Cr, Fe and Co too low in energy beside many of their compounds, so one that has been made can seem unstable, most of all where that element is among its competing phases.", "r²SCAN can give a metal moments that are too large, or that the real one lacks, and can choose the wrong order."], "structure": {"cell": {"a": 5.816, "b": 8.226, "c": 4.12}, "sites": [["V", "2a", 0, 0, 0], ["V", "4j", 0, 0.2549, 0.5], ["Fe", "2b", 0.5, 0, 0], ["Fe", "4e", 0.25, 0.25, 0], ["Fe", "4h", 0.2469, 0, 0.5]], "relaxed_in": "r²SCAN", "starting_structure": "a calculated one from the Alexandria database"}, "values": {"mean_charges_e": {"V": 0.82, "Fe": -0.49}, "charges_of_unlike_sites_e": {"Fe1": -0.1, "Fe2": -0.59, "Fe3": -0.59}, "mean_basin_volumes_Å3": {"V": 10.5, "Fe": 13.4}}, "ground_state": {"method": "r²SCAN", "program": "our DFT code", "energy_above_hull_meV_per_atom": 47, "magnetic_order": "ferrimagnetic"}, "run_times": {"this_property": ["Our DFT code, r²SCAN single point with Bader charges (8 atoms, 864 k-points, spin-polarised): 58 s on 16 vCPUs (AMD EPYC)."]}}